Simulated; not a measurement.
{"formula": "BeZnGe2As4", "space_group": "I-42m", "property": "point defect", "of": {"defect": "Al on Zn's site"}, "method": {"name": "HSE06 supercell at one k-point, with the atoms held where r²SCAN left them after a search in PBEsol, and corrected for its size", "program": "VASP 6.6.1, with our DFT code for the band gap and the permittivities, and pydefect 0.10.1 for the correction", "known_error": "Twenty donors' levels were 0.13 eV from measured ones on average, but the eight deeper than 0.1 eV were 0.3 off and the worst 1.2; those tests had no host whose gap r²SCAN closes."}, "notes": ["A shallow level's depth isn't the hybrid's own, since the model takes its mass and permittivity from the study in r²SCAN."], "caution": "Some of these results are doubtful; see the notes after them.", "values": {"host_band_gap_eV": 0.46, "stable_charges": [1, 0], "transition_levels": [{"charges": "+1/0", "above_valence_band_eV": 0.45, "below_conduction_band_eV": 0.01, "kind": "shallow donor"}]}, "structure": {"cell": {"a": 5.536, "c": 10.987}, "sites": [["Be", "2a", 0, 0, 0], ["Zn", "2b", 0, 0, 0.5], ["Ge", "4d", 0, 0.5, 0.25], ["As", "8i", 0.2367, 0.2367, 0.1157]], "relaxed_in": "r²SCAN", "starting_structure": "a calculated one from the Alexandria database"}, "ground_state": {"method": "r²SCAN", "program": "our DFT code", "energy_above_hull_meV_per_atom": 15, "magnetic_order": "none"}, "notes_on_the_results": {"notes": ["Charges from +1 to −1 were calculated, in a supercell of 48 atoms whose images lie 10.3 Å apart. There, at one mean-value k-point, away from Γ, VASP relaxed ten defect structures with PBEsol, and then, with r²SCAN, the best at each charge that the defect held. A relaxation stops, often at its first step in the second functional, once it is predicted to gain under 4 meV more in the first or 8 meV in the second, and that gain is counted. One that runs out of steps may have up to 50 meV left. The size correction (after Kumagai and Oba) uses a static permittivity of 12.9 to 13.2 by axis, from our DFT code's perturbation theory with r²SCAN. That functional gives this crystal a direct gap of only 0.35 eV, so the permittivity is a rough one, from a coarse k-mesh that avoids the points of high symmetry.", "VASP then ran HSE06 on two of the defect's structures and on the perfect cell, with the atoms held. Those are the states that were stable in r²SCAN or might become so, and the hybrid hasn't tested any other charge. The valence-band top is the perfect cell's highest level, moved by r²SCAN's step from its k-point to the true top, and the gap of 0.5 eV is HSE06's by our DFT code.", "As the Fermi level rises through the gap, the defect's charge goes from +1 to 0. (+1/0) is shallow: no deeper state of its electron was found, and a hydrogen-like model with a calculated band mass of 0.14 free-electron masses binds it by roughly 0.011 eV. No negative state was found to be stable in the gap.", "Counting from the valence-band top, the study from r²SCAN's energies, in the same gap, has (+1/0) shallow, about 0.011 eV from the conduction-band bottom by a hydrogen-like model.", "At a charge of +1, it has 4 As at 2.46 Å, where Zn had 4 As at 2.42 Å.", "At a charge of −1 the extra electrons spread widely from each of the search's usual starting structures that settled in PBEsol, whose conduction band lies too low. So four distorted starting structures were relaxed again at a k-point where that band lies 0.12 eV higher. None gave a settled structure with those electrons localised in the gap. A DX centre isn't ruled out.", "With so narrow a gap in r²SCAN the bands are far from parabolic, so the band mass is rough, and so is a shallow level's depth. Only the nearest neighbours are listed, so longer bonds may be left out.", "The remaining notes are on the crystal's structure and ground state.", "In r²SCAN, a gap as narrow as this crystal's is often half the real one, or less."]}, "run_times": {"this_property": ["Our DFT code, r²SCAN single point, 2 runs (8 atoms): 6 s (75 k-points) and 9 s (245 k-points) on 4 vCPUs (AMD EPYC).", "Our DFT code, r²SCAN single point with band energies, 4 runs (8 atoms, 147 k-points): from 8 s (bands at 7 k-points) to 17 s (bands at 90 k-points) on 4 vCPUs (AMD EPYC), summing to 41 s.", "Our DFT code, HSE06 single point with band energies, 2 runs (8 atoms, 5×5×5 k-mesh, bands at 3 k-points): 78 to 80 s each on 16 vCPUs (AMD EPYC).", "Our DFT code, r²SCAN DFPT permittivity and Born charges with their ground state (8 atoms, 75 k-points): 11 min on 4 vCPUs (AMD EPYC).", "Our DFT code, r²SCAN DFPT Γ-point phonons with their ground state (8 atoms, 75 k-points): 7.8 min on 16 vCPUs (AMD EPYC).", "pydefect, finite-size charge corrections, 10 runs: 2 to 4 s each on 4 vCPUs (AMD EPYC), summing to 33 s.", "Its runs, timed or not, include those on the perfect crystal, and the semilocal search for the defect's structures."]}}